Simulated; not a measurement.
{"formula": "K3H5P4O14", "space_group": "C2/c", "property": "relaxed structure and formation energy", "method": {"name": "r²SCAN", "program": "dft", "known_error": "On oxides and halides in our tests, it missed measured formation enthalpies by 0.07 eV per atom and volumes by 1% on average. Its competing phases and elements may have used one too. Put on one zero, their energies agreed within 0.13 meV per atom in nine of ten, but about one magnetic run in fifty ended in another state."}, "notes": ["The hull is built from a list of measured and predicted phases of these elements, in the same method. Most of those were relaxed by a learned potential and then loosely by DFT, which in a few left the potential's cell as it was.", "A label such as K1 counts that element's sites, in the structure's order.", "The formation energy is relative to bcc K, H₂ molecules, black P (measured enthalpies usually start from red P or else from white P, which lies higher) and O₂ molecules.", "Our list of phases has no other structure of this formula, so none was compared.", "The gap in r²SCAN is typically 20 to 30% too narrow, by our tests."], "structure": {"cell": {"a": 17.195, "b": 8.937, "c": 10.949, "beta": 128.98}, "sites": [["K", "4e", 0, 0.4402, 0.25], ["K", "8f", 0.1519, 0.0545, 0.3851], ["H", "4a", 0, 0, 0], ["H", "8f", 0.1733, 0.3196, 0.0532], ["H", "8f", 0.2501, 0.0316, 0.734], ["P", "8f", 0.0323, 0.2392, 0.9844], ["P", "8f", 0.1782, 0.3088, 0.6902], ["O", "8f", 0.0095, 0.0786, 0.9212], ["O", "8f", 0.0688, 0.2534, 0.1478], ["O", "8f", 0.0674, 0.3363, 0.6367], ["O", "8f", 0.1012, 0.3144, 0.9544], ["O", "8f", 0.1738, 0.3152, 0.5502], ["O", "8f", 0.2185, 0.1666, 0.788], ["O", "8f", 0.2374, 0.4424, 0.808]], "relaxed_in": "r²SCAN", "before_relaxation": {"source": "a measured one from the Crystallography Open Database", "space_group": "C2/c", "cell": {"a": 17.19, "b": 8.975, "c": 10.921, "beta": 128.59}, "sites": [["K", "4e", 0, 0.4406, 0.25], ["K", "8f", 0.1517, 0.0544, 0.3855], ["H", "4a", 0, 0, 0], ["H", "8f", 0.164, 0.322, 0.032], ["H", "8f", 0.234, 0.015, 0.706], ["P", "8f", 0.0324, 0.2398, 0.9845], ["P", "8f", 0.1773, 0.3096, 0.691], ["O", "8f", 0.0108, 0.0794, 0.9204], ["O", "8f", 0.0674, 0.2527, 0.1473], ["O", "8f", 0.0674, 0.3339, 0.6365], ["O", "8f", 0.1012, 0.3155, 0.9558], ["O", "8f", 0.174, 0.3167, 0.5531], ["O", "8f", 0.2174, 0.1682, 0.7889], ["O", "8f", 0.2351, 0.4426, 0.8072]]}}, "values": {"formation_energy_eV_per_atom": -2.051, "energy_above_hull_meV_per_atom": 0, "cohesive_energy_eV_per_atom": 4.65, "band_gap_eV": 6.21, "gap_is_direct": false, "least_direct_gap_eV": 6.24, "density_g_per_cm3": 2.39, "volume_Å3_per_atom": 12.58, "magnetic_order": "none", "dimensions_of_bonding": 3, "is_polar": false, "nearest_neighbours_Å": {"H–O": 1.01, "P–O": 1.48, "K–O": 2.67}, "neighbours": {"K1": "8 O at 2.67 to 2.95 Å", "K2": "7 O at 2.70 to 2.96 Å", "H1": "2 O at 1.20 Å (180° apart)", "H2 and H3": "1 O at 1.01 Å, facing 1 O at 1.56 to 1.58 Å (O–H···O 174 to 176°)", "P1 and P2": "4 O at 1.48 to 1.62 Å", "O1": "1 H at 1.20 Å, 1 P at 1.53 Å and 2 K at 2.94 and 2.96 Å", "O2": "1 P at 1.48 Å and 2 K at 2.67 and 2.70 Å", "O3": "2 P at 1.61 and 1.62 Å (128° apart) and 1 K at 2.95 Å", "O4 and O7": "1 H at 1.01 Å, 1 P at 1.57 Å and 1 K at 2.81 to 2.82 Å", "O5": "1 P at 1.49 Å and 3 K (1 at 2.83, 1 at 2.86 and 1 at 2.94 Å)", "O6": "1 P at 1.52 Å and 1 K at 2.81 Å"}, "lowest_mixture_of_other_formulas": [{"formula": "K(H3PO4)(H2PO4)", "space_group": "P2_1/c", "share_of_atoms": 0.615, "formation_energy_eV_per_atom": -1.794, "structure_is_from": "the Materials Project"}, {"formula": "KPO3", "space_group": "P2_1/c", "share_of_atoms": 0.385, "formation_energy_eV_per_atom": -2.45, "structure_is_from": "the Materials Project"}], "energy_above_that_mixture_meV_per_atom": -5}, "measured": ["Measured at an unlisted temperature: a = 17.190 Å, b = 8.975 Å, c = 10.921 Å and β = 128.59° (Dumas, Acta Crystallographica B 34, 3514, 1978; COD 2107381). The relaxed volume is 0.7% smaller. In the measured cell, the relaxed fractional coordinates put every atom but H within 0.04 Å of its measured place, and every H within 0.30 Å. A measured place of H is often rough, above all where it was found with X-rays, which hardly see H and put it too near the atom that it is bonded to.", "Measured: volume 12.66 Å³/atom (diffraction)."], "notes_on_the_results": {"notes": ["DFT reaches this structure both by itself and after a learned potential has taken the relaxation's first steps. No distortion of lower symmetry was looked for, except any that an order of spins or orbitals brings, so the crystal may be unstable against one.", "Through its 4 O, each P shares a corner with 1 P (P–O–P 128°). That count leaves out K.", "The relaxed crystal is itself among the listed phases, one from the Materials Project, and the Materials Project or the COD lists a sample in its space group.", "No moments survive from a start with parallel spins.", "The band gap is indirect, from the zone-boundary point k = (0.5, 0.5, 0) to Γ. The least direct gap lies at Γ. Here k is in the reciprocal axes of the conventional cell."]}, "run_times": {"relaxation_and_ground_state": ["The learned potential PET-MAD, first guess at the structure, which DFT may not use (52 atoms): 18 s on 4 vCPUs (AMD EPYC).", "r²SCAN single point, 3 runs (52 atoms): from 15 s (16 k-points, spin-polarised) to 20 s (72 k-points) on 16 vCPUs (AMD EPYC), summing to 51 s.", "r²SCAN relaxation, 2 runs (52 atoms, 16 k-points): 22 s (9 steps) and 24 s (11 steps) on 16 vCPUs (AMD EPYC).", "r²SCAN single point with band energies, 2 runs (52 atoms, 16 k-points): 14 s (bands at 20 k-points) and 30 s (bands at 59 k-points) on 16 vCPUs (AMD EPYC).", "Together these used 39 vCPU-minutes."]}}